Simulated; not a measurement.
{"film": "amorphous Ga–Zn oxide (Ga:Zn = 2:1)", "defect": "one N in place of an O", "series": "N atoms in place of O in amorphous Ga–Zn oxide (Ga:Zn = 2:1), from site to site", "method": "Plane-wave PAW DFT in our DFT code, at the one k-point (¼, ¼, ¼) and at the film's own fixed lattice. r²SCAN found the structures, with the middle of a smooth cutoff at 330 eV in the searches and then at 540 eV. HSE06, DD-PBE0 and HISS are single points at those structures, at 510 eV. DD-PBE0 has 1/ε∞ = 0.313 of exact exchange, by the film's calculated ε∞, and HISS is a double range-separated hybrid. An even number of electrons was relaxed without spin, and then tested for a lower magnetic state in r²SCAN, but not in the hybrids. \"HSE06, relaxed\" is no single point, but has each structure converged again in HSE06. At each charge DFT relaxed starting structures about the site. Where a first round of those gave a form of the wanted sort, with an even number of electrons, a learned potential proposed more. The lowest form of that sort was taken, which needn't be the lowest in the cell. Where hops were searched, it then settled, step by step, into any lower minimum that it reaches with its charge kept, either over less than 0.2 eV or, if that minimum is no hop away, by a way no higher than its lowest hop. The film wasn't annealed about it. At −1 it's the ion N³⁻ at the chosen O's site, or within 2.5 Å of it. At 0 that N has one hole, and at +1 it's bonded to a neighbouring O, wherever the two then lie. A lone N with two holes, or one that is bonded to several O, wasn't searched. A single hole counts as trapped if two atoms have at least 0.45 of its spin in r²SCAN, by Hirshfeld's moments. r²SCAN tends to spread a hole, and to distort the film too little about it. It may find none where a hybrid would, and the hybrids' single points may bind one too weakly. That, or a missed form, would make the correlation energy U too low. A formation energy has the Fermi level at the same method's conduction edge, counts N from ½N₂ and O from ½O₂ at rest, and has Kumagai and Oba's correction for a charge's images. A level (q/q′) is the Fermi level at which those charges' lowest forms tie. Unless they say otherwise, levels are counted from the same method's conduction edge in the perfect cell, with its atoms at rest, so a positive one is in the band. The valence edge is that cell's highest filled level, and a level under it means that the holes would rather be in the band. Two charges' forms may lie at different places, and what is calculated from both then includes the energy of that move. The edges are from a 2×2×2 mesh through Γ. Electrons that spread over more than a quarter of the atoms are the band's, and give no value. Atoms' charges and spins, lengths and harmonic wavenumbers are r²SCAN's, the last with all but the defect's own atoms held. A free energy adds the ideal gases, those atoms' modes and an O₂'s spin states, less the chosen O's three modes for each O of the film that those atoms include or replace, and no other change in the film's vibrations or edges. To see whether the glass itself had relaxed, each of r²SCAN's forms was undone and relaxed, which can miss a gain. A form one hop away wasn't, and may include one. It's the end of a hop that was recorded, and others may end lower. In, Ga and Zn count as bonded to O, F or N within 2.65, 2.35 and 2.5 Å, and to Cl within 0.35 more. Two anions are bonded within 2.1 Å, or 2.3 with Cl. A metal's count of O leaves out an added O₂. Its bond to O is broken or made if it passes that length by 0.15 Å on both sides. Coordinates are in Å from the middle of the defect's anions, or from the O that has most of a lone hole, as are a form's distances to the chosen site and to other forms. The film's change leaves out any atom that is added or taken out, with its bonds.", "film's_making": "The film is modelled by 8 cubic, periodic and stoichiometric cells of 168 atoms, with no surface and no hydrogen of their own. A learned potential cooled each from a melt, at 10 K/ps from 1,900 to 700 K, at no pressure. r²SCAN relaxed the cells to zero pressure, though a cube keeps a shear stress of about 1 GPa, and aged them: it put a vacancy (neutral, and +2) or a proton at each O, or a hydride beside each metal atom, relaxed, undid that and relaxed again, and kept any form that was over 0.04 eV lower with no O–O or metal–metal bond. A wider search can still find lower ones. A sputtered or ALD film isn't made so, and its structure may differ.", "known_errors": "At 30 sites of ten such defects in three compositions, r²SCAN's search was repeated with up to twice the starts and other random shakes. Of their 55 forms, 51 kept their energy within 0.05 eV. The other four differed by 0.3 to 0.5 eV (20 to 35% of r²SCAN's mean gap), two each way, so a search can miss a lower form. In cells four times as large, relaxed again in r²SCAN at the lower cutoff and with no new search, 55 formation energies moved by 0.13 eV, and 39 levels by 0.12 (root mean squares; both about 9% of that gap). Those of charged added O, of two holes and of two trapped electrons moved by up to 0.5. At the same structures, 16 r²SCAN levels differed in VASP by 0.04 eV, and 47 formation energies by 0.08 (root mean squares; 3 and 6% of that gap). From each method's conduction edge, 27 two-electron levels of added O, and of N, F or Cl in an O's place, lay on average 0.60 eV higher in r²SCAN than in the RPA with G₀W₀'s edge, and 0.42 higher in HSE06 (20 and 14% of G₀W₀'s gap). DD-PBE0's and HISS's differed from the RPA's by 2 and 4% of it (root mean squares).", "lab_check": "No energy or level of this defect in an amorphous film was compared with a measurement, so those and their trends with composition are unchecked. In crystals, the enthalpies of making Zn₃N₂, GaN and InN from their metals' oxides and N₂, with O₂ given off, were compared with measured ones, at 298 K and with r²SCAN's harmonic modes. HSE06's were 8% too low (0.39 eV for each N; a root mean square), which misses our bar of 0.2 eV, DD-PBE0's 8%, r²SCAN's 6% and HISS's 3%. HSE06's changes between metals were off by 22% of the measured changes, within our bar of 50%. In crystalline ZnO, the (0/−1) level's depth under the conduction edge was compared with a measured optical threshold. HSE06's was 45% too shallow (0.95 eV), which misses our bar of 0.3 eV, r²SCAN's 72%, DD-PBE0's 30% and HISS's 27%, though a threshold can overstate a level's depth. There HSE06 puts most of the neutral form's hole on N, as is observed. The level's change between oxides is unchecked. HSE06's gap of amorphous InGaZnO₄ is 21% under measured ones, and DD-PBE0's and HISS's are 8 to 9% over.", "cell": {"atoms": "Ga48 Zn24 O96", "side_Å": 12.84, "film's_density_g/cm³": 5.08}, "site": "cell 6, site 112 (Ga3), an O that was chosen at random, apart from its cell's others", "that_O_in_the_perfect_film": {"its_metals_(and_how_many_O_each_has)": "Ga at 1.85 Å (4 O), Ga at 1.90 Å (5 O), Ga at 1.90 Å (4 O)", "Bader_charge_e": -1.32, "electron's_potential_energy_over_the_mean_at_O_eV": -0.21, "atoms_within_3.5_Å_of_it_xyz": "O 0.00 0.00 0.00; Ga -1.83 -0.09 -0.21; Ga 1.27 1.04 -0.96; Ga 0.87 0.24 1.67; O 2.27 1.14 0.84; O -0.59 -2.65 0.46; O 0.43 2.78 -0.16; O -2.63 0.71 1.21; O 2.52 -0.20 -1.65; O 0.58 -1.19 2.73; O -0.07 1.55 2.62; O 0.64 1.63 -2.61; O -2.50 0.91 -1.74; O -2.71 -1.61 -0.83; O -0.71 -1.00 -3.11; Ga 0.81 -3.30 -0.43"}, "cell's_gap_eV": {"r²SCAN": 2.04, "HSE06": 3.28, "DD-PBE0": 4.63, "HISS": 4.24, "HSE06, relaxed": 3.31}, "calculated_static_permittivity_in_the_correction": 10.4, "charges": [{"charge": "+1", "starting_structures": "33", "it_is": "N bonded to an O", "bonds": ["O–N at 1.511 Å"], "its_anions": [{"atom": "O", "its_metals_(and_how_many_O_each_has)": "Ga at 1.86 Å (4 O), Zn at 2.09 Å (4 O)", "Bader_charge_e": -0.91}, {"atom": "N", "its_metals_(and_how_many_O_each_has)": "Ga at 1.93 Å (3 O), Ga at 1.98 Å (3 O), Ga at 2.05 Å (4 O)", "Bader_charge_e": -0.93}], "from_the_chosen_site_Å": 1.19, "film's_change": {"furthest_move": "O by 0.92 Å", "move_over_0.5_Å": "1 O", "bonds_broken": "1 Ga–O"}, "atoms_within_3.5_Å_xyz": "O -0.01 -0.75 0.10; N 0.01 0.75 -0.10; Ga -1.86 1.09 -0.46; Ga 0.98 1.37 1.51; Ga 0.94 -2.03 -0.85; Zn -0.64 -1.28 2.02; Ga 1.26 1.94 -1.20; O 0.69 -0.01 2.64; O -2.64 -0.47 -1.14; O -0.40 -2.49 -2.02; O 2.33 2.22 0.57; Ga -2.11 -2.21 -1.31; O 2.60 0.86 -1.93; O -2.66 1.88 0.95; O 2.70 -1.80 -1.15; O -0.60 0.12 -3.43", "its_own_atoms'_wavenumbers_cm⁻¹": [826, 670, 569, 486, 337, 268], "formation_energy_eV": {"r²SCAN": 5.51, "HSE06": 5.73, "DD-PBE0": 6.37, "HISS": 6.38, "HSE06, relaxed": 5.73}, "of_which_the_images'_correction_in_r²SCAN_eV": 0.14, "to_add_for_a_free_energy_eV": {"against": "1 bar of N₂ and 0.2 bar of O₂", "100 °C": -0.07}}, {"charge": "0", "starting_structures": "8, of which 1 shared their charge with a band, or had no bond to hold it and 5 spread the hole over many atoms", "its_anions": [{"atom": "N", "its_metals_(and_how_many_O_each_has)": "Ga at 1.88 Å (3 O), Ga at 1.92 Å (4 O), Ga at 1.93 Å (3 O)", "Bader_charge_e": -1.2, "spin": 0.73}], "atoms_with_at_least_0.1_of_the_hole's_spin": [{"atom": "N", "its_metals_(and_how_many_O_each_has)": "Ga at 1.88 Å (3 O), Ga at 1.92 Å (4 O), Ga at 1.93 Å (3 O)", "Bader_charge_e": -1.2, "spin": 0.73, "is_the_defect's_own_atom": true}], "from_the_chosen_site_Å": 0.09, "film's_change": {"furthest_move": "O by 0.15 Å"}, "atoms_within_3.5_Å_xyz": "N 0.00 0.00 0.00; Ga -1.86 -0.11 -0.22; Ga 1.34 0.93 -1.02; Ga 0.95 0.20 1.67; O -0.47 -2.54 0.39; O 0.46 2.67 -0.18; O 2.37 1.10 0.83; O 0.00 1.52 2.61; O -2.69 0.67 1.21; O 0.69 -1.22 2.75; O 2.62 -0.26 -1.69; O -2.47 0.89 -1.78; O 0.78 1.61 -2.67; O -2.70 -1.64 -0.86; O -0.63 -1.02 -3.14; Ga -0.21 3.09 1.53; Zn -0.72 -2.51 2.28; Ga 0.89 -3.33 -0.47", "formation_energy_eV": {"r²SCAN": 4.32, "HSE06": 4.43, "DD-PBE0": 4.46, "HISS": 4.55, "HSE06, relaxed": 4.43}}, {"charge": "−1", "starting_structures": "22", "it_is": "a nitride ion", "its_anions": [{"atom": "N", "its_metals_(and_how_many_O_each_has)": "Ga at 1.92 Å (3 O), Ga at 1.95 Å (4 O), Ga at 1.97 Å (3 O), Ga at 1.97 Å (3 O)", "Bader_charge_e": -1.64}], "from_the_chosen_site_Å": 0.48, "film's_change": {"furthest_move": "Ga by 1.01 Å", "move_over_0.5_Å": "1 Ga", "bonds_broken": "2 Ga–O"}, "atoms_within_3.5_Å_xyz": "N 0.00 0.00 0.00; Ga -1.89 0.31 -0.11; Ga 1.13 1.33 -0.86; Ga 0.74 0.55 1.74; Ga 0.37 -1.90 -0.37; O 2.15 1.54 0.99; O -0.85 -2.66 0.75; O 2.53 0.23 -1.51; O 0.41 -0.81 2.89; O 0.22 3.03 -0.02; O -2.81 -1.20 -0.71; O -2.66 1.16 1.29; O -0.85 -0.53 -3.10; O 2.13 -2.42 -0.46; O 0.58 2.04 -2.50; O -0.18 1.88 2.72; O -2.62 1.32 -1.63; Ga 3.28 -0.99 -0.34; Zn -1.05 -2.10 2.52; O -0.52 -3.03 -1.66", "its_own_atoms'_wavenumbers_cm⁻¹": [684, 604, 539], "formation_energy_eV": {"r²SCAN": 2.95, "HSE06": 2.65, "DD-PBE0": 2.12, "HISS": 2.35, "HSE06, relaxed": 2.63}, "of_which_the_images'_correction_in_r²SCAN_eV": 0.1, "to_add_for_a_free_energy_eV": {"against": "1 bar of N₂ and 0.2 bar of O₂", "100 °C": -0.05}}], "between_the_charges'_forms_in_r²SCAN_Å": {"+1 and 0": 1.2, "+1 and −1": 0.9, "0 and −1": 0.5}, "levels_from_the_conduction_edge_eV": {"(+1/−1)": {"r²SCAN": -1.28, "HSE06": -1.54, "DD-PBE0": -2.13, "HISS": -2.02, "HSE06, relaxed": -1.55}, "(+1/0)": {"r²SCAN": -1.18, "HSE06": -1.29, "DD-PBE0": -1.91, "HISS": -1.83, "HSE06, relaxed": -1.3}, "(0/−1)": {"r²SCAN": -1.38, "HSE06": -1.78, "DD-PBE0": -2.34, "HISS": -2.2, "HSE06, relaxed": -1.8}}, "those_levels_over_the_valence_edge_eV": {"(+1/−1)": {"r²SCAN": 0.76, "HSE06": 1.74, "DD-PBE0": 2.51, "HISS": 2.22, "HSE06, relaxed": 1.76}, "(+1/0)": {"r²SCAN": 0.85, "HSE06": 1.99, "DD-PBE0": 2.72, "HISS": 2.41, "HSE06, relaxed": 2.01}, "(0/−1)": {"r²SCAN": 0.66, "HSE06": 1.5, "DD-PBE0": 2.29, "HISS": 2.04, "HSE06, relaxed": 1.51}}, "correlation_energy_U,_the_second_electron's_level_less_the_first's_eV": {"r²SCAN": -0.19, "HSE06": -0.49, "DD-PBE0": -0.43, "HISS": -0.37, "HSE06, relaxed": -0.5}, "stablest_of_these_charges_at_the_conduction_edge,_before_any_hop": {"r²SCAN": "−1", "HSE06": "−1", "DD-PBE0": "−1", "HISS": "−1", "HSE06, relaxed": "−1"}, "those_methods_agree_on_it": true, "formation_energy_of_this_site's_bare_vacancy,_before_any_settling_elsewhere,_by_charge_eV": {"+2": {"r²SCAN": 4.54, "HSE06": 4.91, "DD-PBE0": 6.09, "HISS": 5.94, "HSE06, relaxed": 4.94}, "0": {"r²SCAN": 3.52, "HSE06": 3.38, "DD-PBE0": 3.52, "HISS": 3.75, "HSE06, relaxed": 3.38}}, "energy_of_filling_it_from_½N₂,_with_electrons_at_the_conduction_edge_eV": {"from charge 0 to −1": {"r²SCAN": -0.57, "HSE06": -0.73, "DD-PBE0": -1.4, "HISS": -1.41, "HSE06, relaxed": -0.75}, "from charge +2 to −1": {"r²SCAN": -1.59, "HSE06": -2.26, "DD-PBE0": -3.97, "HISS": -3.59, "HSE06, relaxed": -2.31}}, "note_on_the_runs": "A run of rough relaxations has up to four, with the time of all and the steps of the longest.", "run_times": ["rough r²SCAN relaxations of a search, in our DFT code, 27 runs (168 atoms): 80 to 2,018 s each on 4 vCPUs (AMD EPYC, Intel Xeon).", "relaxations with a learned potential, and not DFT, 2 runs (168 atoms): 6 to 7 s each on one shared H100.", "r²SCAN relaxation and single point, in our DFT code, 4 runs (168 atoms): 210 to 451 s each on 8 vCPUs (AMD EPYC, Intel Xeon).", "single points in HSE06, DD-PBE0, HISS, with the search for lower states, in our DFT code, 4 runs (168 atoms): 38 to 81 s each on one H100.", "HSE06 relaxation and single point, in our DFT code, 4 runs (168 atoms): 21 to 37 s each on one H100.", "r²SCAN force constants by finite differences, in our DFT code, 3 runs (168 atoms): 173 to 947 s each on 8 vCPUs (AMD EPYC, Intel Xeon).", "the molecule N₂ in each method, with its modes, in our DFT code (2 atoms): 212 s on 8 vCPUs (Intel Xeon).", "the molecule O₂ in each method, in our DFT code (2 atoms): 43 s on one H200.", "single points in r²SCAN, HSE06, DD-PBE0, HISS, with the search for lower states, in our DFT code (168 atoms): 120 s on one H100.", "single points in HSE06, with the search for lower states, in our DFT code (168 atoms): 36 s on one H100."]}